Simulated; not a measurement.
{"formula": "Pd5Pt6Au", "space_group": "Immm", "property": "a calculation that gave no result", "of": {"calculation": "magnetocrystalline anisotropy", "settings": {"functional": "r2SCAN", "self-consistent": false}}, "method": {"name": "magnetocrystalline anisotropy, for the crystal as relaxed in r²SCAN", "program": "dft"}, "caution": "The crystal's structure or ground state is in some doubt; see the notes after the results.", "structure": {"cell": {"a": 3.924, "b": 7.94, "c": 11.773}, "sites": [["Pd", "2a", 0, 0, 0], ["Pd", "4i", 0, 0, 0.3334], ["Pd", "4j", 0.5, 0, 0.1674], ["Pt", "4h", 0, 0.2555, 0.5], ["Pt", "8l", 0, 0.2472, 0.1678], ["Au", "2d", 0.5, 0, 0.5]], "relaxed_in": "r²SCAN", "starting_structure": "a calculated one from the Alexandria database"}, "ground_state": {"method": "r²SCAN", "program": "dft", "energy_above_hull_meV_per_atom": 34, "magnetic_order": "ferromagnetic", "kind_of_order_is_decided_in_this_method": false}, "notes_on_the_results": {"notes": ["The anisotropy is not settled, since in r²SCAN the moments shrink to 0.01 μB or less, from 0.26 in the ground state.", "The remaining notes are on the crystal's structure and ground state.", "The magnetic order is undecided, since the lowest states are too close to rank with confidence. DFT often gives a metal weak moments that the real one lacks, so this one's may not be real.", "The moments vanish in a run with spin–orbit coupling, so the magnetic order that is given may exist only without it."]}, "run_times": {"this_calculation": ["r²SCAN single point with force-theorem magnetic anisotropy, 2 runs (12 atoms, 375 k-points, spin-polarised): 3.1 to 3.2 min each on 16 vCPUs (Intel Xeon)."]}}